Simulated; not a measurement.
{"formula": "Ca5Ga2Sn5", "space_group": "C2/m", "property": "orbital make-up of the electronic states", "method": {"name": "r²SCAN, with Löwdin's projections of the states", "program": "our DFT code", "known_error": "In our tests on 61 crystals, our DFT code and VASP agreed within 0.05 eV on a centre and 1 point on a share nine times in ten, but another choice of orbitals often changes a share by 10 to 60% of itself, and typically moves a centre by 0.1 eV, or by 0.3 for an early metal's d and 0.7 for a metal's p."}, "notes": ["Our DFT code projects the states on free atoms' orbitals, made orthogonal by Löwdin's method, and our own script averages over energy, so counts and shares are approximate.", "A shell's centre is the mean energy of the middle 80% of its filled states, over all its element's atoms, and its marks are the means around their 10% and 90% points. Its count includes its share of the bonds, so a formally empty shell has one too.", "Energies are from the Fermi level, and states are counted down to −17 eV. A shell may have gaps between its marks, so its centre is a mean and needn't be a level. Weight in a distant band can pull a mark far out, and the centre too.", "Densities of states are of both spins, and are converged to about 5%, except beside narrow peaks and in dips. Those at the Fermi level are averaged over about 0.1 eV, so beside a steep edge they take in its tail.", "The rest of the states lies in shells that aren't named, such as most elements' outer s, or in no orbital, as between the atoms. Most metals' empty p shells aren't projected on, so their neighbours' counts and shares take in part of that weight.", "The empty d shell of Ca is projected on for the shares, and not for the counts.", "The d shell of Ca is wide enough to take in part of the neighbours' states, so its weight at the Fermi level can be too high.", "These states are calculated without spin–orbit coupling, which would split Sn 5p."], "caution": "The crystal's structure or ground state is in some doubt; see the notes after the results.", "structure": {"cell": {"a": 16.171, "b": 4.674, "c": 11.109, "beta": 128.85}, "sites": [["Ca", "2a", 0, 0, 0], ["Ca", "4i", 0.109, 0, 0.4187], ["Ca", "4i", 0.1848, 0, 0.8262], ["Ga", "4i", 0.3608, 0, 0.7727], ["Sn", "2d", 0, 0.5, 0.5], ["Sn", "4i", 0.2555, 0, 0.3122], ["Sn", "4i", 0.4435, 0, 0.1547]], "relaxed_in": "r²SCAN", "starting_structure": "a calculated one from the Alexandria database"}, "values": {"filled_shells": {"Ga 4s": {"electrons_per_atom": 1.3, "centre_eV": -6.69, "lower_mark_eV": -9.2, "upper_mark_eV": -2.6}, "Ga 4p": {"electrons_per_atom": 2.4, "centre_eV": -3.23, "lower_mark_eV": -7.8, "upper_mark_eV": -0.8}, "Sn 5s": {"electrons_per_atom": 1.6, "centre_eV": -7.15, "lower_mark_eV": -9.1, "upper_mark_eV": -2.9}, "Sn 5p": {"electrons_per_atom": 3.4, "centre_eV": -2.11, "lower_mark_eV": -5.4, "upper_mark_eV": -0.5}}, "states_at_the_fermi_level_per_eV_per_atom": 0.43, "mean_states_per_eV_per_atom_in_ranges_from_the_fermi_level": {"−1.5 to 0 eV": 0.52, "−0.3 to 0 eV": 0.38, "0 to 0.3 eV": 0.38, "0 to 1.5 eV": 0.43}, "shares_at_the_fermi_level_percent": {"Sn 5p": 36, "Ca 3d": 32, "Ga 4p": 16, "Ga 4s": 5, "Sn 5s": 4, "the rest": 6}, "states_at_the_fermi_level_per_eV_per_atom_of_its_element": {"Ca 3d": 0.33, "Ga 4s": 0.14, "Ga 4p": 0.41, "Sn 5s": 0.039, "Sn 5p": 0.37}}, "ground_state": {"method": "r²SCAN", "program": "our DFT code", "energy_above_hull_meV_per_atom": 90, "magnetic_order": "none"}, "notes_on_the_results": {"notes": ["Within 1.5 eV of the Fermi level the density of states, per eV and atom and averaged over about 0.1 eV, is highest (0.71) at −0.80 eV. Within 1.5 eV of the Fermi level it is lowest (0.28) at +0.35 eV.", "The remaining notes are on the crystal's structure and ground state.", "Started from a learned potential's guess instead, DFT relaxes the crystal into another form, with space group C2/m and 28.02 Å³ per atom, which is 5 meV per atom lower."]}, "run_times": {"this_property": ["Our DFT code, r²SCAN single point with density of states, 2 runs (12 atoms, 8×8×8 k-mesh, 15×15×15 k-mesh for the density of states): 2.8 min each on 16 vCPUs (AMD EPYC).", "Of these, the runs added for the analysis of the shells (methods run: r²SCAN) used 45 vCPU-minutes.", "Of these, the runs added for the analysis of the Fermi level (methods run: r²SCAN) used 45 vCPU-minutes.", "A calculation may also rest on runs that weren't added for it."]}}